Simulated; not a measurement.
{"material": "Cu₃Au(111) on Li₂CO₃(001) (zabuyelite structure)", "family": "metal films on oxides and halides", "design": {"metal": "Cu3Au(111)", "substrate": "Li2CO3(001)"}, "interface": "Cu₃Au(111) on Li₂CO₃(001) (zabuyelite structure)", "metal_structure": "L1₂", "model": "A clean film on a clean face, at 0 K. It is strained to a common cell with at least six of its atoms to a layer, and never to a smaller one or a multiple of that, even where the two lattices match, so it usually meets the face at many different sites. The work of adhesion is the work to part them, or twice the metal's surface energy if that is less. The contact angle follows from it by the Young–Dupré equation.", "method": "r²SCAN+rVV10 with PAW at 450 eV, in the DFT code. The learned potential PET-MAD searched for the face's reconstruction and the film's placing, and DFT relaxed the lowest that it found, with the ceramic's lower half held and the film's outer layers rigid. There is no dipole correction. Each material's crystal and surface energy, and an insulator's band edges, were calculated once beforehand, and aren't among this design's timed runs.", "check_against_measurements": {"summary": "The work of adhesion was compared with published wetting, mostly read at second hand (Harding 1970, Ogino 1973, Li 1992, Gladkikh 2015, and others). Nearly all is of liquid drops, whose works were divided by 0.78, the median ratio of the liquids' measured tensions to the calculated surface energies. On 46 pairs, changes were 0.73 J/m² off, against 0.84 for predicting none, but changes of substrate alone were no better than predicting none, and Fe, Co and Ni on silica came out about 1 J/m² too low. So the least change is supported only for a change of metal. A single contact angle, fitted to all pairs, does better, at 0.60. Pairs that reacted in the laboratory were left out, though some are allowed here, such as Ti on MgO. The angle was not scored, and the height and the barrier are unchecked. Three pairs that were found later, on Y₂O₃ and BaTiO₃, were missed by 0.4 to 0.6 J/m², and leave those figures nearly as they are. Only 16 of the listed crystals were compared, so the rest are unchecked, as are films of Sb, Bi and compounds.", "properties": {"work of adhesion": {"bar": "missed, with an error in a change of 0.73 J/m² where at most 0.45 was allowed, and 73% of signs right where 80% were needed", "least_change_taken_as_resolved": "0.8 J/m²"}}, "failed": {"a work of adhesion's change between two substrates": "an error in a change of 0.68 J/m², against a bar of 0.45 and 0.60 for predicting no change"}}, "warnings": ["To fit the cell, the film is strained by over 7% in one direction, far more than a thick film would hold. The work to part is that strained film's, while the metal's surface energy, which sets the contact angle and caps the work of adhesion, is the unstrained one.", "The film is perfectly ordered, and none of its elements is let gather at a face. Its contact angle is only formal."], "work_of_adhesion_J_per_m2": 0.42, "work_to_part_J_per_m2": 0.42, "work_to_part_before_sides_relax_J_per_m2": 0.47, "work_to_part_by_PET_MAD_J_per_m2": 0.19, "given_back_as_sides_relax_J_per_m2": {"film": 0.02, "ceramic": 0.02}, "contact_angle_degrees": 138, "metal_surface_energy_J_per_m2": 1.63, "ceramic_surface_energy_mean_of_both_faces_J_per_m2": 0.36, "first_layer_above_highest_ceramic_atom_angstrom": 2.55, "first_layer_to_nearest_ceramic_atom": {"Au–Li": {"least_angstrom": 2.79, "mean_angstrom": 3.06, "film_atoms": 6, "film_atoms_near_the_least": 4, "near_means_within_angstrom": 0.35}, "Au–O": {"least_angstrom": 3.33, "mean_angstrom": 3.42, "film_atoms": 6, "film_atoms_near_the_least": 6, "near_means_within_angstrom": 0.35}, "Au–C": {"least_angstrom": 3.45, "mean_angstrom": 3.71, "film_atoms": 6, "film_atoms_near_the_least": 3, "near_means_within_angstrom": 0.35}, "Cu–Li": {"least_angstrom": 2.88, "mean_angstrom": 3.39, "film_atoms": 18, "film_atoms_near_the_least": 4, "near_means_within_angstrom": 0.35}, "Cu–O": {"least_angstrom": 2.39, "mean_angstrom": 3.16, "film_atoms": 18, "film_atoms_near_the_least": 2, "near_means_within_angstrom": 0.35}, "Cu–C": {"least_angstrom": 2.98, "mean_angstrom": 3.52, "film_atoms": 18, "film_atoms_near_the_least": 7, "near_means_within_angstrom": 0.35}}, "in_the_top_angstrom_of_a_cell_of_the_bare_face": "3 O, 2 Li and 1 C", "area_angstrom2": 144.2, "film_principal_strains": [0.081, -0.0701], "angle_as_laid_between_film_shortest_in_plane_bond_and_face_shortest_repeat_degrees": 0.0, "k_mesh": [5, 1, 1], "electron_barrier_with_HSE06_edges_eV": 4.07, "ceramic_HSE06_gap_on_its_mesh_eV": 7.21, "barrier_range_over_the_middle_atoms_eV": 0.22, "barrier_definition": "The bulk's HSE06 conduction edge, lined up on the electrostatic potential at the slab's middle atoms, less the slab's r²SCAN+rVV10 Fermi level. The range is the span of those atoms' line-ups. That span is between single sites of a thin, relaxed slab, and isn't the mean's error. In 173 test designs the innermost atoms alone moved the mean by at most about 0.25 eV.", "bulk_HSE06_and_r2SCAN_edges_seconds_on_16_CPUs": 14, "crystals": ["Li₂CO₃ is indexed in C2/c, with a = 8.307 Å, b = 4.961 Å, c = 6.047 Å, β = 114.2°, as DFT relaxed it. It started from the Crystallography Open Database's entry 9009642, which PET-MAD relaxed first.", "Cu₃Au is indexed in Pm-3m, with a = 3.716 Å, as DFT relaxed it. It started from the Crystallography Open Database's entry 9013496, which PET-MAD relaxed first."], "structure_relaxed_by_PET_MAD": {"cell_angstrom": [[-2.543, 4.259, 0.0], [-26.235, -12.778, 0.0], [0.0, 0.0, 28.966]], "elements": ["Li", "Li", "Li", "Li", "Li", "Li", "Li", "O", "O", "O", "O", "O", "O", "O", "C", "C", "C", "C", "C", "C", "C", "O", "O", "O", "O", "O", "O", "O", "O", "O", "O", "O", "O", "O", "O", "Li", "Li", "Li", "Li", "Li", "Li", "Li", "Li", "Li", "Li", "Li", "Li", "Li", "Li", "O", "O", "O", "O", "O", "O", "O", "C", "C", "C", "C", "C", "C", "C", "O", "O", "O", "O", "O", "O", "O", "O", "O", "O", "O", "O", "O", "O", "Li", "Li", "Li", "Li", "Li", "Li", "Li", "Li", "Li", "Li", "Li", "Li", "Li", "Li", "O", "O", "O", "O", "O", "O", "O", "C", "C", "C", "C", "C", "C", "C", "O", "O", "O", "O", "O", "O", "O", "O", "O", "O", "O", "O", "O", "O", "Li", "Li", "Li", "Li", "Li", "Li", "Li", "Li", "Li", "Li", "Li", "Li", "Li", "Li", "O", "O", "O", "O", "O", "O", "O", "C", "C", "C", "C", "C", "C", "C", "O", "O", "O", "O", "O", "O", "O", "O", "O", "O", "O", "O", "O", "O", "Li", "Li", "Li", "Li", "Li", "Li", "Li", "Cu", "Cu", "Cu", "Cu", "Cu", "Cu", "Cu", "Cu", "Cu", "Cu", "Cu", "Cu", "Cu", "Cu", "Cu", "Cu", "Cu", "Cu", "Au", "Au", "Au", "Au", "Au", "Au", "Cu", "Cu", "Cu", "Cu", "Cu", "Cu", "Cu", "Cu", "Cu", "Cu", "Cu", "Cu", "Cu", "Cu", "Cu", "Cu", "Cu", "Cu", "Au", "Au", "Au", "Au", "Au", "Au", "Cu", "Cu", "Cu", "Cu", "Cu", "Cu", "Cu", "Cu", "Cu", "Cu", "Cu", "Cu", "Cu", "Cu", "Cu", "Cu", "Cu", "Cu", "Au", "Au", "Au", "Au", "Au", "Au", "Cu", "Cu", "Cu", "Cu", "Cu", "Cu", "Cu", "Cu", "Cu", "Cu", "Cu", "Cu", "Cu", "Cu", "Cu", "Cu", "Cu", "Cu", "Au", "Au", "Au", "Au", "Au", "Au"], "positions_angstrom": [[-20.762, -6.192, 5.521], [-15.924, -6.192, 5.521], [-13.63, -1.933, 5.521], [-8.792, -1.933, 5.521], [-6.498, 2.327, 5.521], [-1.66, 2.327, 5.521], [-23.057, -10.451, 5.521], [-18.895, -8.729, 5.5], [-16.601, -4.47, 5.5], [-11.763, -4.47, 5.5], [-9.468, -0.21, 5.5], [-4.63, -0.21, 5.5], [-28.571, -8.729, 5.5], [-23.733, -8.729, 5.5], [-23.15, -7.619, 5.733], [-18.312, -7.619, 5.733], [-16.017, -3.36, 5.733], [-11.18, -3.36, 5.733], [-8.885, 0.899, 5.733], [-4.047, 0.899, 5.733], [-25.444, -11.878, 5.733], [-18.952, -6.515, 5.687], [-14.114, -6.515, 5.687], [-11.82, -2.256, 5.687], [-6.982, -2.256, 5.687], [-4.688, 2.003, 5.687], [-26.085, -10.774, 5.687], [-23.79, -6.515, 5.687], [-21.884, -7.61, 6.04], [-17.046, -7.61, 6.04], [-14.751, -3.35, 6.04], [-9.913, -3.35, 6.04], [-7.619, 0.909, 6.04], [-2.781, 0.909, 6.04], [-26.721, -7.61, 6.04], [-18.339, -4.808, 6.153], [-13.501, -4.808, 6.153], [-11.207, -0.548, 6.153], [-6.369, -0.548, 6.153], [-1.531, -0.548, 6.153], [-25.472, -9.067, 6.153], [-20.634, -9.067, 6.153], [-21.622, -7.447, 8.017], [-16.784, -7.447, 8.017], [-14.49, -3.188, 8.017], [-9.652, -3.188, 8.017], [-7.358, 1.071, 8.017], [-2.52, 1.071, 8.017], [-26.46, -7.447, 8.017], [-18.056, -4.627, 8.146], [-13.218, -4.627, 8.146], [-10.924, -0.368, 8.146], [-6.086, -0.368, 8.146], [-1.248, -0.368, 8.146], [-25.188, -8.886, 8.146], [-20.351, -8.886, 8.146], [-19.101, -8.898, 8.468], [-16.806, -4.639, 8.468], [-11.968, -4.639, 8.468], [-9.674, -0.38, 8.468], [-4.836, -0.38, 8.468], [-2.542, 3.88, 8.468], [-23.939, -8.898, 8.468], [-20.986, -5.73, 8.451], [-16.148, -5.73, 8.451], [-13.854, -1.471, 8.451], [-9.016, -1.471, 8.451], [-4.178, -1.471, 8.451], [-1.883, 2.788, 8.451], [-23.28, -9.989, 8.451], [-23.356, -7.795, 8.811], [-18.518, -7.795, 8.811], [-16.224, -3.536, 8.811], [-11.386, -3.536, 8.811], [-9.091, 0.723, 8.811], [-4.254, 0.723, 8.811], [-25.651, -12.055, 8.811], [-19.185, -5.984, 8.936], [-14.347, -5.984, 8.936], [-12.053, -1.725, 8.936], [-7.215, -1.725, 8.936], [-4.92, 2.534, 8.936], [-26.317, -10.244, 8.936], [-21.479, -10.244, 8.936], [-22.995, -7.622, 10.764], [-18.158, -7.629, 10.77], [-15.891, -3.383, 10.791], [-11.036, -3.374, 10.767], [-8.722, 0.893, 10.765], [-3.889, 0.893, 10.77], [-25.301, -11.886, 10.772], [-18.811, -5.811, 10.903], [-14.01, -5.825, 10.933], [-11.71, -1.566, 10.915], [-6.85, -1.55, 10.905], [-4.539, 2.717, 10.909], [-25.969, -10.072, 10.922], [-21.125, -10.07, 10.903], [-18.255, -4.72, 11.312], [-13.434, -4.721, 11.286], [-11.117, -0.458, 11.229], [-6.263, -0.453, 11.25], [-1.439, -0.449, 11.31], [-25.388, -8.966, 11.263], [-20.539, -8.971, 11.247], [-21.188, -7.875, 11.25], [-16.379, -7.895, 11.344], [-14.104, -3.638, 11.323], [-9.227, -3.625, 11.22], [-6.912, 0.643, 11.261], [-2.116, 0.63, 11.368], [-26.053, -7.88, 11.28], [-19.292, -8.987, 11.592], [-17.019, -4.728, 11.696], [-12.182, -4.721, 11.605], [-9.866, -0.468, 11.547], [-5.013, -0.468, 11.585], [-2.738, 3.811, 11.662], [-24.139, -8.968, 11.587], [-20.552, -6.164, 11.688], [-15.734, -6.173, 11.767], [-13.45, -1.908, 11.7], [-8.601, -1.914, 11.673], [-6.277, 2.357, 11.692], [-1.459, 2.364, 11.74], [-22.867, -10.416, 11.692], [-18.993, -8.755, 13.551], [-16.699, -4.538, 13.678], [-11.837, -4.505, 13.591], [-9.554, -0.247, 13.53], [-4.715, -0.266, 13.549], [-2.399, 4.014, 13.638], [-23.807, -8.719, 13.567], [-20.21, -5.919, 13.692], [-15.409, -5.975, 13.772], [-13.161, -1.727, 13.697], [-8.31, -1.72, 13.687], [-5.94, 2.583, 13.723], [-27.387, -10.224, 13.734], [-22.569, -10.196, 13.682], [-18.988, -5.973, 14.094], [-14.157, -5.98, 14.106], [-11.896, -1.689, 13.982], [-7.043, -1.698, 13.954], [-4.704, 2.527, 14.089], [-26.135, -10.203, 14.067], [-21.313, -10.16, 13.995], [-23.18, -6.986, 14.01], [-18.322, -7.051, 14.005], [-16.073, -2.83, 14.16], [-11.243, -2.786, 14.068], [-6.373, -2.786, 13.942], [-4.065, 1.431, 14.029], [-25.497, -11.308, 14.154], [-18.421, -4.908, 14.583], [-13.556, -4.876, 14.367], [-11.315, -0.566, 14.156], [-6.462, -0.586, 14.21], [-1.563, -0.658, 14.509], [-25.548, -9.088, 14.288], [-20.75, -9.041, 14.262], [-21.389, -7.289, 14.386], [-16.532, -7.366, 14.473], [-14.245, -3.13, 14.345], [-9.434, -3.095, 14.348], [-7.118, 1.166, 14.298], [-2.249, 1.116, 14.332], [-26.211, -7.336, 14.349], [-31.377, -11.892, 17.102], [-28.677, -6.922, 17.057], [-49.688, -19.036, 17.078], [-44.522, -18.075, 16.846], [-41.818, -13.273, 16.976], [-36.585, -12.629, 17.081], [-35.109, -9.946, 17.053], [-29.958, -9.242, 16.821], [-50.93, -21.367, 17.02], [-48.283, -16.406, 17.05], [-43.018, -15.634, 17.089], [-37.767, -14.971, 17.073], [-32.607, -9.694, 17.119], [-27.406, -8.999, 17.134], [-50.936, -16.837, 17.132], [-45.852, -15.942, 17.256], [-40.514, -15.338, 17.178], [-37.79, -10.416, 17.119], [-33.986, -12.168, 17.018], [-31.308, -7.164, 17.076], [-52.284, -19.29, 17.026], [-47.1, -18.597, 16.992], [-44.43, -13.593, 17.002], [-39.184, -12.928, 16.987], [-33.682, -10.683, 19.186], [-28.457, -9.991, 19.217], [-52.033, -17.803, 19.199], [-46.822, -17.16, 19.218], [-41.609, -16.388, 19.199], [-38.911, -11.42, 19.176], [-35.046, -13.19, 19.195], [-32.392, -8.205, 19.21], [-27.145, -7.507, 19.192], [-48.12, -19.574, 19.196], [-45.402, -14.54, 19.251], [-40.234, -13.875, 19.207], [-32.458, -12.818, 19.209], [-29.749, -7.882, 19.144], [-50.773, -19.935, 19.192], [-45.432, -19.212, 19.076], [-42.837, -14.223, 19.167], [-37.659, -13.543, 19.197], [-36.283, -11.047, 19.174], [-31.041, -10.289, 19.14], [-25.846, -9.628, 19.17], [-49.412, -17.456, 19.184], [-44.222, -16.739, 19.152], [-38.977, -16.028, 19.171], [-36.118, -9.545, 21.32], [-30.898, -8.835, 21.32], [-51.913, -20.903, 21.32], [-49.236, -15.934, 21.32], [-44.016, -15.224, 21.32], [-38.795, -14.514, 21.32], [-32.236, -11.32, 21.32], [-29.56, -6.351, 21.32], [-50.574, -18.418, 21.32], [-45.354, -17.709, 21.32], [-42.677, -12.74, 21.32], [-37.457, -12.03, 21.32], [-34.847, -11.675, 21.32], [-29.626, -10.965, 21.32], [-53.184, -18.773, 21.32], [-47.964, -18.064, 21.32], [-42.744, -17.354, 21.32], [-40.067, -12.384, 21.32], [-33.508, -9.19, 21.321], [-28.288, -8.48, 21.321], [-49.302, -20.548, 21.321], [-46.626, -15.579, 21.321], [-41.405, -14.869, 21.321], [-36.185, -14.159, 21.321], [-30.942, -11.911, 23.466], [-28.266, -6.942, 23.466], [-49.28, -19.01, 23.466], [-44.06, -18.3, 23.466], [-41.383, -13.331, 23.466], [-36.163, -12.621, 23.466], [-34.824, -10.137, 23.466], [-29.604, -9.427, 23.466], [-50.619, -21.494, 23.466], [-47.942, -16.525, 23.466], [-42.722, -15.816, 23.466], [-37.501, -15.106, 23.466], [-32.214, -9.782, 23.466], [-26.994, -9.072, 23.466], [-50.552, -16.88, 23.466], [-45.332, -16.17, 23.466], [-40.111, -15.461, 23.466], [-37.434, -10.492, 23.466], [-33.553, -12.266, 23.466], [-30.876, -7.297, 23.466], [-51.89, -19.365, 23.466], [-46.67, -18.655, 23.466], [-43.993, -13.686, 23.466], [-38.773, -12.976, 23.466]]}, "structure_relaxed_by_DFT": {"cell_angstrom": [[-2.543, 4.259, 0.0], [-26.235, -12.778, 0.0], [0.0, 0.0, 28.966]], "elements": ["Li", "Li", "Li", "Li", "Li", "Li", "Li", "O", "O", "O", "O", "O", "O", "O", "C", "C", "C", "C", "C", "C", "C", "O", "O", "O", "O", "O", "O", "O", "O", "O", "O", "O", "O", "O", "O", "Li", "Li", "Li", "Li", "Li", "Li", "Li", "Li", "Li", "Li", "Li", "Li", "Li", "Li", "O", "O", "O", "O", "O", "O", "O", "C", "C", "C", "C", "C", "C", "C", "O", "O", "O", "O", "O", "O", "O", "O", "O", "O", "O", "O", "O", "O", "Li", "Li", "Li", "Li", "Li", "Li", "Li", "Li", "Li", "Li", "Li", "Li", "Li", "Li", "O", "O", "O", "O", "O", "O", "O", "C", "C", "C", "C", "C", "C", "C", "O", "O", "O", "O", "O", "O", "O", "O", "O", "O", "O", "O", "O", "O", "Li", "Li", "Li", "Li", "Li", "Li", "Li", "Li", "Li", "Li", "Li", "Li", "Li", "Li", "O", "O", "O", "O", "O", "O", "O", "C", "C", "C", "C", "C", "C", "C", "O", "O", "O", "O", "O", "O", "O", "O", "O", "O", "O", "O", "O", "O", "Li", "Li", "Li", "Li", "Li", "Li", "Li", "Cu", "Cu", "Cu", "Cu", "Cu", "Cu", "Cu", "Cu", "Cu", "Cu", "Cu", "Cu", "Cu", "Cu", "Cu", "Cu", "Cu", "Cu", "Au", "Au", "Au", "Au", "Au", "Au", "Cu", "Cu", "Cu", "Cu", "Cu", "Cu", "Cu", "Cu", "Cu", "Cu", "Cu", "Cu", "Cu", "Cu", "Cu", "Cu", "Cu", "Cu", "Au", "Au", "Au", "Au", "Au", "Au", "Cu", "Cu", "Cu", "Cu", "Cu", "Cu", "Cu", "Cu", "Cu", "Cu", "Cu", "Cu", "Cu", "Cu", "Cu", "Cu", "Cu", "Cu", "Au", "Au", "Au", "Au", "Au", "Au", "Cu", "Cu", "Cu", "Cu", "Cu", "Cu", "Cu", "Cu", "Cu", "Cu", "Cu", "Cu", "Cu", "Cu", "Cu", "Cu", "Cu", "Cu", "Au", "Au", "Au", "Au", "Au", "Au"], "positions_angstrom": [[-20.762, -6.192, 5.521], [-15.924, -6.192, 5.521], [-13.63, -1.933, 5.521], [-8.792, -1.933, 5.521], [-6.498, 2.327, 5.521], [-1.66, 2.327, 5.521], [-23.057, -10.451, 5.521], [-18.895, -8.729, 5.5], [-16.601, -4.47, 5.5], [-11.763, -4.47, 5.5], [-9.468, -0.21, 5.5], [-4.63, -0.21, 5.5], [-28.571, -8.729, 5.5], [-23.733, -8.729, 5.5], [-23.15, -7.619, 5.733], [-18.312, -7.619, 5.733], [-16.017, -3.36, 5.733], [-11.18, -3.36, 5.733], [-8.885, 0.899, 5.733], [-4.047, 0.899, 5.733], [-25.444, -11.878, 5.733], [-18.952, -6.515, 5.687], [-14.114, -6.515, 5.687], [-11.82, -2.256, 5.687], [-6.982, -2.256, 5.687], [-4.688, 2.003, 5.687], [-26.085, -10.774, 5.687], [-23.79, -6.515, 5.687], [-21.884, -7.61, 6.04], [-17.046, -7.61, 6.04], [-14.751, -3.35, 6.04], [-9.913, -3.35, 6.04], [-7.619, 0.909, 6.04], [-2.781, 0.909, 6.04], [-26.721, -7.61, 6.04], [-18.339, -4.808, 6.153], [-13.501, -4.808, 6.153], [-11.207, -0.548, 6.153], [-6.369, -0.548, 6.153], [-1.531, -0.548, 6.153], [-25.472, -9.067, 6.153], [-20.634, -9.067, 6.153], [-21.622, -7.447, 8.017], [-16.784, -7.447, 8.017], [-14.49, -3.188, 8.017], [-9.652, -3.188, 8.017], [-7.358, 1.071, 8.017], [-2.52, 1.071, 8.017], [-26.46, -7.447, 8.017], [-18.056, -4.627, 8.146], [-13.218, -4.627, 8.146], [-10.924, -0.368, 8.146], [-6.086, -0.368, 8.146], [-1.248, -0.368, 8.146], [-25.188, -8.886, 8.146], [-20.351, -8.886, 8.146], [-19.101, -8.898, 8.468], [-16.806, -4.639, 8.468], [-11.968, -4.639, 8.468], [-9.674, -0.38, 8.468], [-4.836, -0.38, 8.468], [-2.542, 3.88, 8.468], [-23.939, -8.898, 8.468], [-20.986, -5.73, 8.451], [-16.148, -5.73, 8.451], [-13.854, -1.471, 8.451], [-9.016, -1.471, 8.451], [-4.178, -1.471, 8.451], [-1.883, 2.788, 8.451], [-23.28, -9.989, 8.451], [-23.356, -7.795, 8.811], [-18.518, -7.795, 8.811], [-16.224, -3.536, 8.811], [-11.386, -3.536, 8.811], [-9.091, 0.723, 8.811], [-4.254, 0.723, 8.811], [-25.651, -12.055, 8.811], [-19.185, -5.984, 8.936], [-14.347, -5.984, 8.936], [-12.053, -1.725, 8.936], [-7.215, -1.725, 8.936], [-4.92, 2.534, 8.936], [-26.317, -10.244, 8.936], [-21.479, -10.244, 8.936], [-22.988, -7.627, 10.761], [-18.158, -7.636, 10.766], [-15.883, -3.386, 10.784], [-11.02, -3.375, 10.757], [-8.711, 0.891, 10.762], [-3.882, 0.888, 10.764], [-25.293, -11.89, 10.772], [-18.816, -5.822, 10.889], [-14.009, -5.834, 10.913], [-11.696, -1.572, 10.891], [-6.843, -1.558, 10.892], [-4.541, 2.705, 10.896], [-25.964, -10.081, 10.903], [-21.12, -10.08, 10.887], [-18.254, -4.727, 11.28], [-13.423, -4.728, 11.245], [-11.104, -0.465, 11.21], [-6.254, -0.46, 11.233], [-1.431, -0.457, 11.277], [-25.38, -8.975, 11.237], [-20.534, -8.98, 11.229], [-21.182, -7.884, 11.236], [-16.375, -7.9, 11.314], [-14.086, -3.641, 11.276], [-9.213, -3.631, 11.21], [-6.903, 0.636, 11.248], [-2.1, 0.627, 11.323], [-26.04, -7.886, 11.254], [-19.285, -9.0, 11.564], [-17.013, -4.738, 11.646], [-12.168, -4.735, 11.546], [-9.851, -0.479, 11.52], [-5.002, -0.478, 11.556], [-2.729, 3.796, 11.619], [-24.128, -8.983, 11.553], [-20.55, -6.177, 11.688], [-15.734, -6.179, 11.736], [-13.436, -1.917, 11.664], [-8.588, -1.923, 11.667], [-6.272, 2.346, 11.693], [-1.453, 2.354, 11.723], [-22.86, -10.427, 11.68], [-18.99, -8.765, 13.526], [-16.697, -4.549, 13.634], [-11.838, -4.52, 13.525], [-9.549, -0.262, 13.497], [-4.705, -0.268, 13.528], [-2.402, 4.011, 13.603], [-23.806, -8.726, 13.53], [-20.215, -5.919, 13.657], [-15.426, -5.989, 13.709], [-13.157, -1.73, 13.634], [-8.31, -1.729, 13.653], [-5.954, 2.576, 13.689], [-27.389, -10.218, 13.69], [-22.565, -10.194, 13.639], [-18.982, -5.972, 14.041], [-14.161, -5.984, 14.006], [-11.888, -1.703, 13.914], [-7.037, -1.71, 13.911], [-4.705, 2.536, 14.032], [-26.128, -10.2, 14.001], [-21.305, -10.164, 13.944], [-23.175, -6.991, 13.946], [-18.329, -7.061, 13.963], [-16.074, -2.834, 14.064], [-11.237, -2.801, 13.973], [-6.374, -2.802, 13.902], [-4.07, 1.433, 13.99], [-25.485, -11.304, 14.061], [-18.407, -4.908, 14.512], [-13.564, -4.877, 14.239], [-11.308, -0.584, 14.12], [-6.457, -0.598, 14.163], [-1.566, -0.643, 14.415], [-25.546, -9.086, 14.24], [-20.744, -9.048, 14.231], [-21.386, -7.292, 14.35], [-16.535, -7.384, 14.384], [-14.25, -3.14, 14.25], [-9.434, -3.113, 14.293], [-7.117, 1.153, 14.263], [-2.254, 1.124, 14.3], [-26.207, -7.333, 14.322], [-31.329, -11.936, 17.1], [-28.638, -6.979, 17.087], [-49.649, -19.058, 17.091], [-44.467, -18.126, 16.856], [-41.765, -13.304, 17.008], [-36.542, -12.65, 17.078], [-35.059, -9.962, 17.064], [-29.867, -9.246, 16.875], [-50.862, -21.364, 17.029], [-48.228, -16.399, 17.066], [-42.967, -15.663, 17.084], [-37.735, -14.979, 17.086], [-32.563, -9.731, 17.097], [-27.339, -9.034, 17.101], [-50.894, -16.851, 17.114], [-45.795, -15.99, 17.221], [-40.478, -15.374, 17.164], [-37.774, -10.442, 17.123], [-33.945, -12.188, 17.032], [-31.273, -7.201, 17.076], [-52.259, -19.312, 17.045], [-47.06, -18.598, 17.01], [-44.381, -13.62, 17.011], [-39.145, -12.93, 17.004], [-33.672, -10.681, 19.178], [-28.45, -9.967, 19.183], [-52.022, -17.797, 19.186], [-46.818, -17.14, 19.204], [-41.601, -16.399, 19.194], [-38.907, -11.424, 19.182], [-35.04, -13.202, 19.18], [-32.385, -8.232, 19.188], [-27.144, -7.526, 19.182], [-48.12, -19.578, 19.187], [-45.418, -14.562, 19.219], [-40.239, -13.886, 19.185], [-32.455, -12.822, 19.199], [-29.766, -7.87, 19.172], [-50.773, -19.936, 19.186], [-45.451, -19.205, 19.099], [-42.838, -14.237, 19.16], [-37.654, -13.543, 19.185], [-36.274, -11.055, 19.157], [-31.028, -10.313, 19.125], [-25.831, -9.635, 19.152], [-49.405, -17.456, 19.169], [-44.208, -16.741, 19.14], [-38.971, -16.029, 19.163], [-36.146, -9.528, 21.294], [-30.926, -8.818, 21.294], [-51.94, -20.886, 21.294], [-49.264, -15.917, 21.294], [-44.043, -15.207, 21.294], [-38.823, -14.497, 21.294], [-32.264, -11.302, 21.294], [-29.587, -6.333, 21.294], [-50.602, -18.401, 21.294], [-45.382, -17.691, 21.294], [-42.705, -12.722, 21.294], [-37.485, -12.012, 21.294], [-34.874, -11.657, 21.294], [-29.654, -10.948, 21.294], [-53.212, -18.756, 21.294], [-47.992, -18.046, 21.294], [-42.772, -17.336, 21.294], [-40.095, -12.367, 21.294], [-33.536, -9.173, 21.294], [-28.316, -8.463, 21.294], [-49.33, -20.531, 21.294], [-46.654, -15.562, 21.294], [-41.433, -14.852, 21.294], [-36.213, -14.142, 21.294], [-30.97, -11.894, 23.439], [-28.293, -6.925, 23.439], [-49.308, -18.993, 23.439], [-44.088, -18.283, 23.439], [-41.411, -13.314, 23.439], [-36.191, -12.604, 23.439], [-34.852, -10.119, 23.439], [-29.632, -9.41, 23.439], [-50.646, -21.477, 23.439], [-47.97, -16.508, 23.439], [-42.749, -15.798, 23.439], [-37.529, -15.088, 23.439], [-32.242, -9.764, 23.439], [-27.022, -9.055, 23.439], [-50.58, -16.863, 23.439], [-45.36, -16.153, 23.439], [-40.139, -15.443, 23.439], [-37.462, -10.474, 23.439], [-33.58, -12.249, 23.439], [-30.904, -7.28, 23.439], [-51.918, -19.348, 23.439], [-46.698, -18.638, 23.439], [-44.021, -13.669, 23.439], [-38.801, -12.959, 23.439]]}, "notes_on_the_results": {"warnings": ["The ceramic's top, from which the height is taken, is at its highest O, and 0.29 Å above the bare face's. Of the atoms in its outer 1 Å, 2 of 21 O have risen by 0.22 to 0.29 Å and 6 of 14 Li have risen by 0.11 to 0.21 Å. The rest have kept their heights within 0.1 Å."]}, "run_times": ["search of a film's placings with PET-MAD (264 atoms): 238 s on 16 vCPUs (AMD EPYC).", "r²SCAN+rVV10 relaxation of a slab, 5 runs (96 to 264 atoms): 146 to 1,395 s each on 16 vCPUs (AMD EPYC, Intel Xeon).", "r²SCAN+rVV10 levels of a slab (264 atoms): 258 s on 16 vCPUs (Intel Xeon)."]}